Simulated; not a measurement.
{"formula": "MnRhPdZn", "space_group": "F-43m", "property": "relaxed structure and formation energy", "method": {"name": "r²SCAN", "program": "dft", "known_error": "On magnetic metals in our tests, it missed measured formation enthalpies by 0.08 eV per atom and volumes by 2% on average. Its competing phases and elements may have used any of our builds. Put on one zero, their energies agreed within 0.13 meV per atom in nine of ten, but about one magnetic run in fifty ended in another state."}, "notes": ["A learned potential took the relaxation's first steps, and DFT finished it. No distortion of lower symmetry was looked for, except any that an order of spins or orbitals brings, so the crystal may be unstable against one.", "The hull is built from a list of measured and predicted phases of these elements, in the same method. Most of those were relaxed by a learned potential and then loosely by DFT, which in a few left the potential's cell as it was.", "In our tests the cohesive energies of 22 transition metals missed by 0.4 eV per atom on average, and a compound carries its elements' errors in proportion.", "The states at the Fermi level are averaged over about 0.1 eV.", "Our list of phases has no other structure of this formula, so none was compared.", "r²SCAN can give a metal moments that are too large, or that the real one lacks, and can choose the wrong order."], "caution": "Some of these results are doubtful; see the notes after them.", "values": {"formation_energy_eV_per_atom": -0.516, "energy_above_hull_meV_per_atom": 12, "cohesive_energy_eV_per_atom": 4.08, "band_gap_eV": 0.0, "states_at_fermi_level_per_eV_per_atom": 0.26, "unenhanced_sommerfeld_coefficient_mJ_per_K2_per_mol_of_atoms": 0.62, "density_g_per_cm3": 9.8, "volume_Å3_per_atom": 13.96, "magnetic_order": "antiferromagnetic", "kind_of_order_is_decided_in_this_method": true, "net_moment_μB_per_formula_unit": 0.0, "dimensions_of_bonding": 3, "is_polar": false, "nearest_neighbours_Å": {"Mn–Pd": 2.63, "Rh–Zn": 2.63}, "neighbours": {"Mn": "4 Pd at 2.63 Å, 4 Rh at 2.63 Å and 6 Zn at 3.03 Å", "Rh": "4 Zn at 2.63 Å, 4 Mn at 2.63 Å and 6 Pd at 3.03 Å", "Pd": "4 Mn at 2.63 Å, 4 Zn at 2.63 Å and 6 Rh at 3.03 Å", "Zn": "4 Rh at 2.63 Å, 4 Pd at 2.63 Å and 6 Mn at 3.03 Å"}, "lowest_mixture_of_other_formulas": [{"formula": "Mn4RhPd3", "space_group": "P4/mmm", "share_of_atoms": 0.4, "formation_energy_eV_per_atom": -0.525, "structure_is_from": "our own calculations"}, {"formula": "RhPdZn2", "space_group": "P4/mmm", "share_of_atoms": 0.4, "formation_energy_eV_per_atom": -0.563, "structure_is_from": "OQMD"}, {"formula": "MnRh2Zn", "space_group": "Fm-3m", "share_of_atoms": 0.2, "formation_energy_eV_per_atom": -0.461, "structure_is_from": "the Materials Project"}], "energy_above_that_mixture_meV_per_atom": 12}, "structure": {"cell": {"a": 6.067}, "sites": [["Mn", "4a", 0, 0, 0], ["Rh", "4c", 0.25, 0.25, 0.25], ["Pd", "4d", 0.75, 0.75, 0.75], ["Zn", "4b", 0.5, 0.5, 0.5]], "relaxed_in": "r²SCAN", "before_relaxation": {"source": "a calculated one from the Alexandria database", "space_group": "F-43m", "cell": {"a": 6.112}, "sites": [["Mn", "4a", 0, 0, 0], ["Rh", "4c", 0.25, 0.25, 0.25], ["Pd", "4d", 0.75, 0.75, 0.75], ["Zn", "4b", 0.5, 0.5, 0.5]]}}, "notes_on_the_results": {"notes": ["The formation energy is relative to antiferromagnetic δ-Mn (lower in r²SCAN than its usual form), fcc Rh, fcc Pd (ferromagnetic in r²SCAN, unlike the real metal; the moments lower that metal by about 10 meV per Pd atom) and hcp Zn.", "In its magnetic order, a distortion strains the crystal by up to 0.3%, which is averaged out in the structure that is given.", "Its electrons could fill whole bands, but these overlap the next by at least 1.07 eV."]}, "run_times": {"relaxation_and_ground_state": ["The learned potential PET-OMat, first guess at the structure, which DFT may not use (4 atoms): 8 s on 4 vCPUs (Intel Xeon).", "r²SCAN single point, 7 runs (spin-polarised): from 6 s (4 atoms, 6×6×6 k-mesh) to 22 s (16 atoms, 128 k-points, light settings) on 4 vCPUs (AMD EPYC), summing to 77 s.", "r²SCAN single point (8 atoms, 2,048 k-points, spin-polarised): 25 s on 16 vCPUs (AMD EPYC).", "r²SCAN relaxation (4 atoms, 9×9×9 k-mesh, spin-polarised, 5 steps): 12 s on 4 vCPUs (AMD EPYC).", "r²SCAN relaxation, 2 runs (spin-polarised, 4 steps): 13 s (4 atoms, 16×16×16 k-mesh) and 13 s (8 atoms, 392 k-points) on 16 vCPUs (AMD EPYC).", "r²SCAN single point with band energies (8 atoms, 2,048 k-points, bands at 213 k-points, spin-polarised): 20 s on 16 vCPUs (AMD EPYC).", "Together these used 25 vCPU-minutes."]}}